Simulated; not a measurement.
{"formula": "NiSb2O4", "space_group": "P4_2/mbc", "property": "band gap and magnetic moments under pressure", "method": {"name": "r²SCAN+U (U = 2.4 eV on Ni), from cells of slightly less and more volume with the shape and atoms relaxed, at 0 K", "program": "dft", "known_error": "In our tests of r²SCAN on nine mostly stiff crystals without moments, the gap's dE/d ln V was on average 1.0 eV from the measured one and its dE/dP 7 meV per GPa, though a soft crystal's error per GPa can be many times that, and those tests say nothing of a magnet's slopes."}, "notes": ["The slopes leave out spin–orbit coupling, which can change them.", "The remaining notes are on the crystal's structure and ground state.", "In our tests on oxides of divalent Mn or Ni, the gap in r²SCAN with a U was mostly too narrow, by up to 1.8 eV.", "r²SCAN+U can choose the wrong magnetic order, or give one to a crystal that really has none."], "caution": "Some of these results are doubtful; see the notes after them.", "values": {"gap_slope_with_pressure_meV_per_GPa": null, "gap_slope_with_log_volume_eV": null, "least_direct_gap_slope_with_log_volume_eV": 3.83, "log_moment_slope_with_log_volume": -0.01, "hydrostatic_bulk_modulus_GPa": 64.4}, "structure": {"cell": {"a": 8.436, "c": 5.948}, "sites": [["Ni", "4d", 0, 0.5, 0.25], ["Sb", "8h", 0.1645, 0.1725, 0], ["O", "8g", 0.1767, 0.6767, 0.25], ["O", "8h", 0.1367, 0.4011, 0]], "relaxed_in": "r²SCAN+U (U = 2.4 eV on Ni)", "starting_structure": "a measured one from the Crystallography Open Database"}, "ground_state": {"method": "r²SCAN+U", "program": "dft", "energy_above_hull_meV_per_atom": 0, "band_gap_eV": 2.44, "band_gap_with_spin_orbit_eV": 2.42, "magnetic_order": "antiferromagnetic"}, "notes_on_the_results": {"notes": ["With 2% less and more volume (steps of 0.02 in ln V), and the shape and atoms relaxed, in the same magnetic order, the pressure changes by +1.35 and −1.23 GPa, which is a bulk modulus of 64.4 GPa. Each 1% of volume changes a by 0.39% and c by 0.23%.", "The r²SCAN+U gap changes by −78 meV when squeezed and by +68 meV when stretched. Those make no single slope, as the top of the valence bands moves to another k-point when squeezed. The squeezed side alone gives a dE/d ln V of 3.90 eV and the stretched side 3.38, and neither counts as a result.", "The least direct gap changes by −78 meV when squeezed and by +75 meV when stretched, so its dE/d ln V is 3.83 eV and its dE/dP is −59.4 meV per GPa.", "The integral of the spin density's size, which is 0.29 μB per atom, changes by +0.02% when squeezed and by −0.03% when stretched, so d ln m/d ln V is −0.01."]}, "run_times": {"this_property": ["r²SCAN+U relaxation in a fixed cell, 5 runs (28 atoms, 175 k-points, spin-polarised): from 44 s (1 step) to 91 s (5 steps) on 16 vCPUs (AMD EPYC), summing to 6.0 min.", "r²SCAN+U single point with band energies, 3 runs (28 atoms, 175 k-points, spin-polarised): from 30 s (bands at 46 k-points) to 50 s (bands at 44 k-points) on 16 vCPUs (AMD EPYC), summing to 2.1 min.", "Together these used 2.2 vCPU-hours."]}}